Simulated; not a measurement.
{"material": "amorphous SiO₂/largely crystalline HfO₂ with an oxide layer of 50% Mo and 50% Zr", "family": "dipole layers between amorphous silica and largely crystalline hafnia", "design": {"dopant": "Zr", "codopant": "Mo", "share": 50}, "added_cations_1e14_per_cm2": {"Mo": 3.63, "Zr": 3.63}, "method": "Learned potentials made this structure. NEP89 quenched the two films, and PET-MAD relaxed them, and then, with every mass set to 25 u, melted the middle of the stack at 5000 K, held it at 3200 K for 4.5 ps, cooled it to 1400 K in 9 ps and then to 100 K, and relaxed it. r²SCAN at 500 eV (PAW, Γ point, dipole correction) then relaxed it for up to 12 steps, towards 0.12 eV/Å. Atoms tagged 0 stayed where the potentials put them, and those tagged 2 moved as one body. The undoped stacks' and crystalline oxides' values were calculated beforehand in the DFT code, with the same PAW files. A threshold shift is the vacuum step of a blank, which is the same stack with a layer of HfO₂, less this stack's.", "check_against_measurements": "This method missed its check: for six elements, differences between mean shifts were 0.32 V off, where 0.25 was allowed and predicting no change gives 0.44. That supports a large change's direction, and not its size. The other quantities are unchecked. No measured shift was compared for Mo. No measured shift was compared for Zr.", "limits": "There is no silicon channel, gate metal or fixed charge, and the layer was put at the interface by hand. The potentials have no explicit long-range electrostatics. PET-MAD's energies favour large dipoles more than r²SCAN's do, so it probably exaggerates differences between layers. The slab's free faces can set its gap. The melt's height is fixed by an assumed volume for each oxide, which the added thickness mostly repeats.", "note": "This is one small glass. Its step scatters from glass to glass by 0.6 to 1.2 V, depending on the layer, so only the mean of many is a prediction. A state's shares are as the DFT code divides it among the atoms, and another division would give other shares.", "zero_of_the_shifts": "The blank only adds HfO₂ to HfO₂, which should shift nothing, yet its vacuum step lies 0.26 ± 0.05 V from that of the stack with no layer, for an unknown cause. So the zero of these shifts is unsure by about that much, and those from the blank were mostly more negative than the measured ones. This layer's mean shift is negative from the blank and positive from the stack with no layer, so the calculation doesn't show which way it moves a threshold.", "threshold_shift_of_all_cells_V": {"mean": -0.153, "standard_error": 0.071, "cells": 123, "mean_from_the_stack_with_no_layer": 0.115}, "left_out_of_the_mean_because": "the gap was under 0.2 eV", "r2SCAN": {"vacuum_step_hafnia_less_silica_eV": 0.468, "slab_gap_eV": 0.039, "highest_filled_state_shares": {"Si": 0.0, "O": 0.95, "Hf": 0.05, "Zr": 0.0, "Mo": 0.0}, "lowest_empty_state_shares": {"Si": 0.02, "O": 0.38, "Hf": 0.0, "Zr": 0.0, "Mo": 0.59}, "threshold_shift_V": -2.321, "largest_force_left_eV_per_angstrom": 0.088, "dopants": {"Mo": {"effective_coordination_number": 4.11, "oxygen_bond_angstrom": 1.81, "share_of_its_oxygens_on_Si": 0.53, "share_of_its_oxygens_on_Hf": 0.21}, "Zr": {"effective_coordination_number": 4.62, "oxygen_bond_angstrom": 2.028, "share_of_its_oxygens_on_Si": 0.33, "share_of_its_oxygens_on_Hf": 0.47}}, "Si_O_Si_bridges": 41, "oxygens_on_one_Si": 14, "O_O_bonds": 0}, "structure_from_the_learned_potentials": {"cell_angstrom": [10.5, 10.5, 30.0], "elements": "Si Si Si O O O O O Si O O O O O O O O O Si O Si O O O Si O O O O O Si O Si O O Si Si O Si Si Si O O O Si O O O Si O O Si O Si Si O O O O O O O O Si O O O Si Si O Si Si Hf O O Hf Hf O Hf O O O O O O Hf O Hf O Hf Hf O O Hf Hf O O O O Hf O O Hf O O O O Hf Hf Hf O Hf O O O O O Hf O O O O O Hf O Hf Hf O Hf O O O Hf O Hf O O O O O Hf O O O O O Zr Zr Zr O Mo O O O O O Zr O O O O Mo O O O O Mo O O Mo O O", "tags": "1010001100100101101101001010101101011000111101100110110100011001010110001221222122211212222212121222111211211122111121211121212211112222212111211111111111111111111111111111", "positions_angstrom": [[4.197, 8.727, 11.209], [5.356, 6.507, 5.871], [5.251, 2.449, 8.989], [4.18, 5.397, 5.71], [1.628, 4.806, 5.638], [1.114, 8.47, 7.805], [4.93, 1.979, 10.511], [8.487, 3.564, 11.606], [8.049, 5.33, 6.082], [6.78, 2.412, 8.535], [7.293, 9.679, 13.591], [6.089, 2.103, 6.018], [2.906, 4.525, 7.934], [3.281, 5.784, 13.794], [0.042, 10.028, 6.006], [0.011, 3.203, 9.9], [3.332, 7.509, 11.857], [6.75, 5.894, 5.277], [3.494, 5.394, 9.099], [3.39, 2.79, 14.822], [1.043, 8.726, 6.212], [5.118, 8.167, 9.931], [2.514, 9.02, 5.653], [9.442, 9.755, 8.339], [0.851, 1.942, 9.411], [4.476, 9.098, 7.557], [3.115, 9.856, 10.748], [7.927, 3.803, 6.591], [1.288, 9.844, 12.754], [8.487, 1.21, 6.788], [9.532, 4.252, 10.642], [8.477, 0.958, 12.329], [0.017, 8.71, 8.962], [1.015, 6.914, 13.1], [3.513, 2.834, 5.997], [8.414, 8.519, 13.824], [5.726, 10.077, 13.66], [0.571, 7.324, 5.552], [4.574, 1.642, 6.37], [4.758, 7.742, 8.391], [4.78, 5.161, 13.63], [5.211, 1.153, 13.486], [5.117, 9.309, 12.374], [4.602, 3.72, 12.756], [0.358, 5.767, 5.991], [2.42, 2.496, 9.547], [0.849, 0.824, 10.543], [5.62, 6.753, 7.453], [9.351, 6.058, 8.517], [2.959, 5.022, 10.588], [8.715, 4.921, 9.43], [4.083, 9.208, 5.976], [4.79, 4.084, 9.271], [10.061, 6.394, 12.65], [9.804, 0.37, 7.21], [9.621, 7.41, 9.281], [4.896, 7.964, 5.251], [0.142, 5.61, 7.612], [4.504, 1.344, 7.975], [5.19, 9.71, 15.141], [9.044, 7.686, 12.515], [0.369, 1.413, 7.915], [4.37, 0.25, 5.552], [2.586, 7.173, 13.26], [9.456, 5.36, 5.256], [0.75, 8.866, 10.362], [3.315, 7.041, 8.557], [1.535, 10.004, 11.195], [4.074, 2.287, 13.506], [8.207, 6.273, 7.403], [3.06, 4.377, 6.31], [7.349, 2.369, 6.999], [5.179, 9.738, 17.089], [9.932, 5.128, 24.692], [6.436, 7.935, 24.748], [8.12, 10.409, 20.628], [1.186, 9.086, 24.317], [9.934, 10.378, 24.693], [8.183, 3.835, 24.321], [9.395, 10.226, 17.32], [1.184, 7.616, 22.926], [1.182, 5.092, 22.734], [2.933, 5.128, 24.688], [1.536, 3.325, 19.989], [3.646, 5.628, 17.195], [2.934, 1.252, 23.218], [1.228, 7.081, 18.994], [8.186, 9.085, 24.321], [6.431, 2.685, 24.749], [6.433, 1.249, 23.223], [1.183, 3.836, 24.316], [8.182, 2.364, 22.935], [6.343, 8.283, 17.685], [2.935, 6.502, 23.218], [10.157, 2.317, 19.604], [4.692, 10.341, 22.735], [6.335, 1.027, 21.039], [2.935, 7.938, 24.744], [4.689, 5.092, 22.736], [4.684, 3.836, 24.318], [5.15, 6.247, 19.063], [3.584, 8.685, 17.484], [8.371, 4.93, 20.617], [8.185, 7.615, 22.932], [8.802, 8.757, 19.514], [6.433, 9.07, 20.58], [8.183, 5.089, 22.738], [10.414, 8.418, 18.093], [7.04, 7.565, 19.389], [2.724, 1.884, 19.276], [4.686, 7.616, 22.93], [9.932, 1.25, 23.221], [10.013, 4.636, 19.055], [9.787, 3.618, 21.179], [1.503, 0.499, 15.161], [6.606, 6.282, 21.12], [8.183, 10.34, 22.738], [4.935, 4.92, 20.639], [6.433, 5.126, 24.695], [9.786, 0.94, 21.093], [3.654, 8.463, 20.192], [8.131, 1.445, 19.234], [1.182, 10.341, 22.734], [6.102, 2.176, 19.207], [9.937, 7.937, 24.744], [4.584, 10.064, 20.706], [4.688, 9.086, 24.319], [1.182, 2.365, 22.927], [0.964, 5.181, 20.55], [0.792, 4.69, 16.304], [6.72, 3.73, 20.445], [9.862, 6.332, 21.122], [6.435, 6.499, 23.222], [4.684, 2.366, 22.929], [9.933, 6.501, 23.22], [6.434, 10.376, 24.697], [2.935, 10.378, 24.687], [7.468, 3.363, 14.044], [2.932, 2.688, 24.742], [0.986, 0.996, 18.937], [3.244, 7.2, 18.71], [2.974, 5.771, 20.739], [9.934, 2.687, 24.746], [9.5, 7.058, 17.215], [7.727, 5.074, 16.242], [9.379, 2.682, 17.471], [2.674, 4.12, 16.219], [7.493, 5.437, 14.247], [9.547, 5.073, 17.155], [7.706, 5.748, 18.753], [8.774, 2.43, 13.121], [0.985, 8.739, 16.403], [6.68, 0.864, 17.245], [5.328, 4.966, 15.159], [10.437, 2.575, 13.486], [2.873, 2.741, 17.493], [5.876, 5.314, 17.203], [2.928, 2.043, 12.269], [4.634, 0.584, 18.833], [5.967, 5.925, 12.909], [4.356, 3.165, 19.9], [1.102, 9.441, 14.709], [9.753, 9.258, 14.457], [9.423, 5.409, 13.745], [8.604, 1.311, 15.212], [10.341, 5.483, 11.321], [8.49, 1.171, 16.912], [3.136, 0.945, 21.079], [7.73, 7.41, 14.75], [3.512, 3.169, 10.913], [2.671, 8.354, 14.368], [5.948, 3.522, 17.731]]}, "structure_after_r2SCAN": {"cell_angstrom": [10.5, 10.5, 30.0], "elements": "Si Si Si O O O O O Si O O O O O O O O O Si O Si O O O Si O O O O O Si O Si O O Si Si O Si Si Si O O O Si O O O Si O O Si O Si Si O O O O O O O O Si O O O Si Si O Si Si Hf O O Hf Hf O Hf O O O O O O Hf O Hf O Hf Hf O O Hf Hf O O O O Hf O O Hf O O O O Hf Hf Hf O Hf O O O O O Hf O O O O O Hf O Hf Hf O Hf O O O Hf O Hf O O O O O Hf O O O O O Zr Zr Zr O Mo O O O O O Zr O O O O Mo O O O O Mo O O Mo O O", "tags": "1010001100100101101101001010101101011000111101100110110100011001010110001221222122211212222212121222111211211122111121211121212211112222212111211111111111111111111111111111", "positions_angstrom": [[4.2, 8.719, 11.174], [5.356, 6.507, 5.871], [5.264, 2.438, 8.978], [4.18, 5.397, 5.71], [1.628, 4.806, 5.638], [1.114, 8.47, 7.805], [4.954, 1.958, 10.502], [8.708, 3.401, 11.593], [8.049, 5.33, 6.082], [6.78, 2.412, 8.535], [7.351, 9.564, 13.477], [6.089, 2.103, 6.018], [2.906, 4.525, 7.934], [3.413, 5.762, 13.65], [0.042, 10.028, 6.006], [0.135, 3.287, 9.786], [3.299, 7.489, 11.731], [6.75, 5.894, 5.277], [3.477, 5.398, 9.112], [3.504, 2.666, 14.796], [1.043, 8.726, 6.212], [5.145, 8.165, 9.908], [2.514, 9.02, 5.653], [9.442, 9.755, 8.339], [0.854, 1.94, 9.398], [4.476, 9.098, 7.557], [3.152, 9.875, 10.678], [7.927, 3.803, 6.591], [1.397, 9.856, 12.724], [8.487, 1.21, 6.788], [9.612, 4.237, 10.632], [8.695, 0.85, 12.354], [0.017, 8.71, 8.962], [1.085, 6.873, 13.11], [3.513, 2.834, 5.997], [8.517, 8.463, 13.767], [5.792, 9.938, 13.66], [0.571, 7.324, 5.552], [4.574, 1.642, 6.37], [4.758, 7.742, 8.391], [4.89, 5.113, 13.612], [5.307, 1.04, 13.458], [5.106, 9.236, 12.368], [4.665, 3.652, 12.705], [0.358, 5.767, 5.991], [2.469, 2.464, 9.606], [0.881, 0.845, 10.539], [5.62, 6.753, 7.453], [9.351, 6.058, 8.517], [2.969, 4.937, 10.601], [8.742, 4.915, 9.449], [4.083, 9.208, 5.976], [4.778, 4.054, 9.312], [10.139, 6.342, 12.634], [9.804, 0.37, 7.21], [9.62, 7.414, 9.268], [4.896, 7.964, 5.251], [0.142, 5.61, 7.612], [4.504, 1.344, 7.975], [5.31, 9.515, 15.129], [9.13, 7.626, 12.459], [0.369, 1.413, 7.915], [4.37, 0.25, 5.552], [2.664, 7.134, 13.196], [9.456, 5.36, 5.256], [0.766, 8.886, 10.342], [3.315, 7.041, 8.557], [1.576, 10.003, 11.179], [4.22, 2.202, 13.5], [8.207, 6.273, 7.403], [3.06, 4.377, 6.31], [7.349, 2.369, 6.999], [5.296, 9.254, 17.1], [10.068, 4.489, 24.747], [6.571, 7.296, 24.802], [8.242, 9.832, 20.669], [1.321, 8.447, 24.371], [10.07, 9.739, 24.748], [8.318, 3.196, 24.376], [9.37, 9.844, 17.128], [1.32, 6.977, 22.981], [1.318, 4.453, 22.789], [3.068, 4.489, 24.743], [1.645, 2.595, 20.047], [3.67, 5.018, 17.28], [3.07, 0.614, 23.273], [1.398, 6.993, 18.893], [8.322, 8.446, 24.376], [6.566, 2.046, 24.803], [6.569, 0.61, 23.278], [1.319, 3.197, 24.371], [8.317, 1.726, 22.989], [6.474, 7.837, 17.734], [3.07, 5.863, 23.273], [10.244, 1.681, 19.622], [4.828, 9.702, 22.79], [6.448, 0.451, 21.055], [3.07, 7.299, 24.798], [4.825, 4.454, 22.791], [4.82, 3.197, 24.373], [5.316, 5.679, 19.046], [3.75, 8.117, 17.387], [8.507, 4.368, 20.675], [8.32, 6.976, 22.987], [8.894, 8.28, 19.462], [6.62, 8.463, 20.727], [8.319, 4.45, 22.793], [10.522, 8.157, 18.049], [7.123, 7.032, 19.429], [2.817, 1.18, 19.314], [4.822, 6.978, 22.985], [10.067, 0.611, 23.276], [10.224, 4.115, 19.129], [9.895, 2.984, 21.201], [1.577, 0.404, 15.197], [6.716, 5.672, 21.156], [8.319, 9.701, 22.793], [5.044, 4.339, 20.644], [6.569, 4.487, 24.75], [9.923, 0.334, 21.126], [3.936, 7.85, 20.173], [8.239, 0.826, 19.24], [1.318, 9.702, 22.789], [6.206, 1.63, 19.213], [10.073, 7.299, 24.799], [4.778, 9.476, 20.762], [4.823, 8.447, 24.374], [1.317, 1.726, 22.982], [1.082, 4.422, 20.692], [0.781, 4.187, 16.436], [6.852, 3.178, 20.393], [10.047, 5.696, 21.192], [6.571, 5.861, 23.277], [4.82, 1.728, 22.983], [10.069, 5.862, 23.274], [6.57, 9.737, 24.752], [3.071, 9.74, 24.741], [7.519, 3.311, 13.936], [3.068, 2.049, 24.797], [1.045, 0.308, 18.91], [3.334, 6.711, 18.687], [3.063, 5.135, 20.692], [10.07, 2.049, 24.8], [9.731, 6.676, 17.195], [7.773, 4.842, 16.274], [9.373, 2.252, 17.562], [2.615, 3.54, 16.405], [7.6, 5.383, 14.322], [9.581, 4.728, 17.313], [7.974, 5.289, 18.843], [8.892, 2.311, 13.203], [1.054, 8.564, 16.302], [6.708, 0.469, 17.238], [5.415, 4.845, 15.119], [10.525, 2.528, 13.656], [2.964, 2.048, 17.519], [5.898, 4.8, 17.195], [3.02, 2.012, 12.254], [4.762, -0.027, 18.86], [6.109, 5.84, 12.907], [4.46, 2.562, 19.908], [1.189, 9.357, 14.692], [9.843, 9.231, 14.362], [9.495, 5.333, 13.695], [8.554, 1.18, 15.168], [10.437, 5.47, 11.28], [8.487, 0.823, 16.861], [3.258, 0.288, 21.114], [7.876, 7.362, 14.74], [3.542, 3.112, 10.92], [2.791, 8.325, 14.277], [6.083, 3.018, 17.719]]}, "run_times": ["melt and quench of 2 cells with the learned potential PET-MAD, 64 runs (172 atoms): 2,144 to 6,633 s each on 4 vCPUs (AMD EPYC, Intel Xeon).", "r²SCAN relaxation, 127 runs (172 atoms): 118 to 975 s each on 16 vCPUs (AMD EPYC, Intel Xeon).", "HSE06 single point, 4 runs (172 atoms): 532 to 841 s each on 16 vCPUs (AMD EPYC)."]}